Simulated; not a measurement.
{"formula": "Ca3Y3N5", "space_group": "P-1", "property": "electric field gradients and quadrupole couplings", "method": {"name": "r²SCAN", "program": "dft", "known_error": "In our tests on 74 crystals, 83 quadrupole couplings of various elements lay typically 10% from the measured ones, and within 25% four times in five, though small ones can be far off."}, "notes": ["The gradients are for atoms at rest. Vzz is the tensor's principal value of largest size. A coupling is the size of eQVzz/h, for the isotope's tabulated quadrupole moment Q (Stone, IAEA, INDC(NDS)-0833, 2021). A site's number counts its element's sites in the structure's order."], "caution": "The crystal's structure or ground state is in some doubt; see the notes after the results.", "values": {"sites": {"Ca1": {"Vzz_1e21_V_per_m2": -4.81, "asymmetry": 0.65, "isotope": "43Ca", "quadrupole_coupling_size_MHz": 4.74, "highest_NQR_line_MHz": 0.971}, "Ca2": {"Vzz_1e21_V_per_m2": -4.14, "asymmetry": 0.76, "isotope": "43Ca", "quadrupole_coupling_size_MHz": 4.08, "highest_NQR_line_MHz": 0.82}, "Ca3": {"Vzz_1e21_V_per_m2": 2.62, "asymmetry": 0.49, "isotope": "43Ca", "quadrupole_coupling_size_MHz": 2.58, "highest_NQR_line_MHz": 0.54}, "Y1": {"Vzz_1e21_V_per_m2": 14.4, "asymmetry": 0.36}, "Y2": {"Vzz_1e21_V_per_m2": 11.9, "asymmetry": 0.38}, "Y3": {"Vzz_1e21_V_per_m2": 16.2, "asymmetry": 0.41}, "N1": {"Vzz_1e21_V_per_m2": 1.26, "asymmetry": 0.15, "Vzz_axis": "at 46° to its shortest bond (to Y)", "isotope": "14N", "quadrupole_coupling_size_MHz": 0.624, "highest_NQR_line_MHz": 0.492}, "N2": {"Vzz_1e21_V_per_m2": 1.86, "asymmetry": 0.56, "Vzz_axis": "at 88° to its shortest bond (to Y)", "isotope": "14N", "quadrupole_coupling_size_MHz": 0.92, "highest_NQR_line_MHz": 0.82}, "N3": {"Vzz_1e21_V_per_m2": 1.79, "asymmetry": 0.04, "Vzz_axis": "at 51° to its shortest bond (to Y)", "isotope": "14N", "quadrupole_coupling_size_MHz": 0.886, "highest_NQR_line_MHz": 0.673}, "N4": {"Vzz_1e21_V_per_m2": 2.13, "asymmetry": 0.16, "Vzz_axis": "at 84° to its shortest bond (to Y)", "isotope": "14N", "quadrupole_coupling_size_MHz": 1.05, "highest_NQR_line_MHz": 0.832}, "N5": {"Vzz_1e21_V_per_m2": 2.97, "asymmetry": 0.29, "Vzz_axis": "at 77° to its shortest bond (to Y)", "isotope": "14N", "quadrupole_coupling_size_MHz": 1.47, "highest_NQR_line_MHz": 1.21}}}, "structure": {"cell": {"a": 6.107, "b": 7.033, "c": 9.35, "alpha": 79.06, "beta": 79.04, "gamma": 72.45}, "sites": [["Ca", "2i", 0.1988, 0.4125, 0.1056], ["Ca", "2i", 0.2309, 0.2428, 0.7426], ["Ca", "2i", 0.2626, 0.0806, 0.4099], ["Y", "2i", 0.2353, 0.7874, 0.7425], ["Y", "2i", 0.2364, 0.5879, 0.4445], ["Y", "2i", 0.2411, 0.9472, 0.0734], ["N", "2i", 0.019, 0.7559, 0.9897], ["N", "2i", 0.0218, 0.5829, 0.6634], ["N", "2i", 0.0232, 0.9109, 0.3161], ["N", "2i", 0.4875, 0.7326, 0.517], ["N", "2i", 0.4941, 0.9042, 0.8485]], "relaxed_in": "r²SCAN", "starting_structure": "a calculated one from the Alexandria database"}, "ground_state": {"method": "r²SCAN", "program": "dft", "energy_above_hull_meV_per_atom": 91, "magnetic_order": "none"}, "notes_on_the_results": {"notes": ["By Löwdin's projections, N2's p orbital along the axis of Vzz holds 1.40 electrons, and the two across it 1.44 each on average; N4's p orbital along the axis of Vzz holds 1.39 electrons, and the two across it 1.46 each on average; N5's p orbital along the axis of Vzz holds 1.38 electrons, and the two across it 1.47 each on average. These counts move charge from anions to cations, so they compare only between sites with like neighbours, and to about 0.03 electron. In our tests an imbalance of under 0.2 electron followed the gradient poorly.", "The remaining notes are on the crystal's structure and ground state.", "In r²SCAN, a gap as narrow as this crystal's is often half the real one, or less."]}, "run_times": {"this_property": ["r²SCAN single point with electric field gradients (22 atoms, 108 k-points): 12 s on 16 vCPUs (AMD EPYC).", "r²SCAN single point (22 atoms, 108 k-points): 13 s on 16 vCPUs (AMD EPYC).", "Together these used 6.7 vCPU-minutes."]}}